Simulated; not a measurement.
{"formula": "MgAm2VO6", "space_group": "C2/m", "property": "band gap", "method": {"name": "HSE06, without phonons or spin–orbit coupling", "program": "our DFT code", "known_error": "We have no test on such magnets, and in our tests on four magnetic dioxides of actinides HSE06 missed the measured gap by 0.3 eV on average."}, "notes": ["The least direct gap is taken within one spin.", "With americium this gap may depend on the code: in our one test, of its diiodide, VASP's was 0.4 eV narrower than our DFT code's.", "HSE06 can hold up moments and open a false gap in a compound that is really a metal, as many with one d electron or a mixed valence are.", "HSE06 with spin–orbit coupling isn't set up here for magnets.", "Spin–orbit coupling, which is left out, splits a partly filled f shell, and may change this gap markedly.", "Coordinates of k are in the reciprocal axes of the conventional cell.", "The remaining notes are on the crystal's structure and ground state.", "Nearly all the compounds of Am from which the hull is built are copies of like elements' compounds, so a missing competing phase is likelier than usual.", "A partly filled 5f shell has several states in r²SCAN, and a calculation can end in one that is up to 0.1 eV per atom above the lowest, with another gap and another ranking of the magnetic orders. In our tests against measurement, r²SCAN bound trivalent americium too weakly, by about 0.8 eV for each Am atom, and tetravalent by 0.4. So it can make americium divalent where it really isn't.", "The ground state's moments on americium are the spins alone, without the orbital moments that spin–orbit coupling brings. In trivalent americium, the usual kind, the orbital moment cancels the spin, so americium may really have no moment.", "r²SCAN puts the filled 5f levels of americium too high and the empty ones too low, so the real gap may be much wider than r²SCAN's, as it was by 1.5 to 2 eV in our tests of three dioxides.", "r²SCAN+U can choose the wrong magnetic order, or give one to a crystal that really has none.", "With a U, an order of the d orbitals can distort a crystal far more than it really does."], "caution": "The crystal's structure or ground state is in some doubt; see the notes after the results.", "structure": {"cell": {"a": 9.395, "b": 5.471, "c": 5.568, "beta": 125.91}, "sites": [["Mg", "2a", 0, 0, 0], ["Am", "4i", 0.2504, 0, 0.7678], ["V", "2d", 0, 0.5, 0.5], ["O", "4i", 0.2632, 0, 0.3546], ["O", "8j", 0.0544, 0.2539, 0.7992]], "relaxed_in": "r²SCAN+U (U = 1 eV on V)", "starting_structure": "a guess, made by putting other elements into another crystal's structure, with its cell estimated from like compounds, by learned potentials and a fit to DFT's volumes"}, "values": {"band_gap_eV": 2.23, "gap_type": "indirect", "valence_top_at": "zone-boundary point k = (0.5, 0.5, −0.5)", "conduction_bottom_at": "zone-boundary point k = (0, 0, 0.5)", "least_direct_gap_eV": 2.48, "least_direct_gap_at": "zone-boundary point k = (0.5, 0.5, −0.5)", "band_gap_with_spin_orbit_eV": null, "sizes_of_the_largest_moments_within_atomic_spheres_μB": {"Am": 5.47, "V": 0.79}}, "ground_state": {"method": "r²SCAN+U", "program": "our DFT code", "energy_above_hull_meV_per_atom": 35, "band_gap_eV": 0.1, "band_gap_with_spin_orbit_eV": 0.0, "magnetic_order": "ferromagnetic", "kind_of_order_is_decided_in_this_method": false}, "notes_on_the_results": {"notes": ["Both edges belong to the majority spin.", "The remaining notes are on the crystal's structure and ground state.", "The crystal's relaxation began in space group R-3 with 10 atoms in the primitive cell, and didn't keep that symmetry.", "The magnetic order is undecided, since the lowest states are too close to rank with confidence.", "The gap depends on the order: in r²SCAN+U and on the same k-points, another state, with opposed spins and no net moment, has a gap that is 0.30 eV wider."]}, "run_times": {"this_property": ["Our DFT code, HSE06 single point with band energies, 3 runs (10 atoms, 4×4×4 k-mesh, spin-polarised): from 2.7 min (bands at 4 k-points) to 4.0 min (bands at 7 k-points) on 16 vCPUs (Intel Xeon), summing to 11 min.", "Our DFT code, PBEsol+U single point, 2 runs (10 atoms, 3×3×3 k-mesh, spin-polarised): 7 to 14 s each on 4 vCPUs (Intel Xeon).", "Our DFT code, PBEsol+U search for the lowest filling of the orbitals (10 atoms, 3×3×3 k-mesh, spin-polarised, light settings): 52 s on 4 vCPUs (Intel Xeon).", "Together these used 2.9 vCPU-hours."]}}